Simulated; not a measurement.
{"formula": "NbFeRuPt", "space_group": "Pmmm", "property": "magnetic moments under pressure", "method": {"name": "r²SCAN, from cells of slightly less and more volume with the shape and atoms relaxed, at 0 K", "program": "dft", "known_error": "In our tests of r²SCAN on three strongly magnetic metals, the net moment's fall with pressure was within 12% of the measured one in two of them, but three times too small in YFe₂, and in 29 crystals whose d ln m/d ln V was 1 or more, another meta-GGA found no magnetic order in half, and typically differed by a factor of two in the rest."}, "notes": ["The values leave out spin–orbit coupling.", "The remaining notes are on the crystal's structure and ground state.", "r²SCAN puts the magnetic metals Cr, Fe and Co too low in energy beside many of their compounds, so one that has been made can seem unstable, most of all where that element is among its competing phases.", "r²SCAN can give a metal moments that are too large, or that the real one lacks, and can choose the wrong order."], "values": {"log_moment_slope_with_log_volume": 1.15, "hydrostatic_bulk_modulus_GPa": 236}, "structure": {"cell": {"a": 3.723, "b": 3.83, "c": 4.089}, "sites": [["Nb", "1a", 0, 0, 0], ["Fe", "1g", 0, 0.5, 0.5], ["Ru", "1f", 0.5, 0.5, 0], ["Pt", "1d", 0.5, 0, 0.5]], "relaxed_in": "r²SCAN", "starting_structure": "a calculated one from the Alexandria database"}, "ground_state": {"method": "r²SCAN", "program": "dft", "energy_above_hull_meV_per_atom": 55, "magnetic_order": "ferromagnetic"}, "notes_on_the_results": {"notes": ["With 2% less and more volume (steps of 0.02 in ln V), and the shape and atoms relaxed, in the same magnetic order, the pressure changes by +4.93 and −4.52 GPa, which is a bulk modulus of 236 GPa. Each 1% of volume changes a by 0.25%, b by 0.36% and c by 0.39%.", "The integral of the spin density's size, which is 1.02 μB per atom, changes by −2.39% when squeezed and by +2.21% when stretched, so d ln m/d ln V is 1.15. The net moment changes by −0.033 and +0.024 μB per formula unit."]}, "run_times": {"this_property": ["r²SCAN relaxation in a fixed cell, 8 runs (4 atoms, 3,640 k-points, spin-polarised, 1 step): 11 to 24 s each on 16 vCPUs, summing to 2.2 min."]}}